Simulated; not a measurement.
{"formula": "SrIn(BF4)F2", "space_group": "P1", "property": "one free layer's structure and bands, and the energy to peel it off the crystal", "method": {"name": "r²SCAN+rVV10", "program": "dft", "known_error": "In our tests its exfoliation energies lay within the wide scatter of measurements for three crystals and 35% under the one measurement for a fourth, the gaps of 11 monolayers were on average a fifth narrower than tunnelling spectra give on a substrate (which itself narrows them), and the ionisation energies of three dichalcogenides were within 0.15 eV of the usual values on a substrate, so that with the narrow gaps their affinities came out 0.4 to 0.6 eV too large, while wide-gap BN's ionisation energy was 1.5 eV too small."}, "notes": ["A layer's two faces differ, and the crystal's layers all point one way, so the free layer's energy includes that of the field across it, which the crystal lacks.", "Here k is in the reciprocal vectors of the layer's cell.", "The layer is polar, so its ionisation energies and affinities are for its lower face and then its upper one, by the heights in its structure.", "The layer's values leave out spin–orbit coupling.", "The layer was relaxed with about 14 Å of vacuum between its images, keeping its symmetry, and wasn't tested for distortions or unstable vibrations. Its cell is converged to about 0.3% by its stress, with any steps made between relaxations in fixed cells.", "The space group and the ground state are the bulk crystal's, as are the sizes of the errors in the later notes, though their warnings about the method hold for the layer too.", "The remaining notes are on the crystal's structure and ground state.", "The gap of a halide in r²SCAN+rVV10 is typically 25 to 35% too narrow, by our tests."], "caution": "Some of these results are doubtful; see the notes after them.", "values": {"exfoliation_energy_meV_per_Å2": 11.3, "exfoliation_energy_meV_per_atom": 27, "exfoliation_energy_without_relaxing_the_layer_meV_per_Å2": 16.3, "layer_band_gap_eV": 3.58, "layer_gap_is_direct": null, "layer_least_direct_gap_eV": 3.63, "layer_least_direct_gap_at": "k = (0.5, 0)", "layer_ionisation_energy_eV": [6.95, 5.93], "layer_electron_affinity_eV": [3.37, 2.35], "layer_step_in_vacuum_level_eV": 1.02, "layer_magnetic_order": "none", "layer_thickness_between_outermost_nuclei_Å": 4.6, "layer_strain_when_freed_percent": {"least": -1.8, "greatest": -0.2}, "layer_spacing_in_the_crystal_Å": 6.96, "shortest_contact_between_layers_Å": 2.9}, "structure": {"free_layer": {"layer_group_in_its_standard_setting": "p1", "cell": {"a": 4.379, "b": 4.967, "gamma": 102.55}, "columns": ["element", "x", "y", "height_Å"], "atoms": [["Sr", 0.9864, 0.0047, -0.335], ["In", 0.471, 0.4294, 2.301], ["B", 0.3599, 0.5704, -1.627], ["F", 0.2081, 0.3382, -2.301], ["F", 0.31, 0.8156, -2.156], ["F", 0.6812, 0.5845, -1.539], ["F", 0.2349, 0.5518, -0.284], ["F", 0.5231, 0.1424, 0.483], ["F", 0.8665, 0.7244, 1.571]], "relaxed_in": "r²SCAN+rVV10"}, "bulk_crystal": {"cell": {"a": 4.458, "b": 4.981, "c": 7.301, "alpha": 77.49, "beta": 75.35, "gamma": 77.27}, "sites": [["Sr", "1a", 0, 0, 0], ["In", "1a", 0.6088, 0.6736, 0.6306], ["B", "1a", 0.2712, 0.3758, 0.2059], ["F", "1a", 0.1149, 0.6022, 0.296], ["F", "1a", 0.2186, 0.4452, 0.0139], ["F", "1a", 0.154, 0.1328, 0.2919], ["F", "1a", 0.5691, 0.8795, 0.9138], ["F", "1a", 0.5938, 0.3318, 0.1966], ["F", "1a", 0.9627, 0.3489, 0.7319]], "relaxed_in": "r²SCAN+rVV10", "starting_structure": "a calculated one from the Alexandria database"}}, "ground_state": {"method": "r²SCAN+rVV10", "program": "dft", "energy_above_hull_meV_per_atom": 127, "magnetic_order": "none"}, "notes_on_the_results": {"notes": ["The layer's gap comes out indirect, with its valence top at k = (0.5, −0.5) and its conduction bottom at k = (0.5, 0), but by under 0.1 eV, too little for the method to settle.", "The layer's gap in HSE06 isn't given, since that is set up only for a layer with a gap of its own whose two faces' vacuum levels differ by under 0.5 eV.", "The shortest contact between the crystal's layers is In–F, which may be partly a chemical bond, unlike those in the van der Waals crystals of our tests.", "The remaining notes are on the crystal's structure and ground state.", "The crystal's relaxation moved far from the starting structure."]}, "run_times": {"this_property": ["r²SCAN+rVV10 single point, 14 runs (9 atoms): from 12 s (100 k-points) to 16 s (30 k-points, cell with vacuum) on 4 vCPUs (AMD EPYC), summing to 3.2 min.", "r²SCAN+rVV10 relaxation in a fixed cell, 5 runs (9 atoms, 25 k-points, cell with vacuum): from 10 s (6 steps) to 13 s (8 steps) on 16 vCPUs (AMD EPYC), summing to 57 s.", "r²SCAN+rVV10 single point with band energies, 2 runs (9 atoms, 30 k-points, cell with vacuum): 13 s (bands at 116 k-points) and 13 s (bands at 68 k-points) on 16 vCPUs (AMD EPYC).", "Together these used 35 vCPU-minutes."]}}